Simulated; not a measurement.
{"title": "Au dissolved in TiSi₂", "series": ["Au in silicides, between the sites", "Au in silicides, on a metal's site", "Au in silicides, on a non-metal's site", "Guests in TiSi₂, between the sites", "Guests in TiSi₂, on the Si site", "Guests in TiSi₂, on the Ti site"], "method": "Plane-wave PAW DFT in our DFT code, in a neutral periodic cell of the ideal crystal, of fixed size, at 0 K, with no zero-point energy or spin–orbit coupling. The learned potential PET-OMat-S 1.0 proposed starting structures, and gives none of the values. r²SCAN relaxed them with quicker settings: a 2×2×2 k-mesh, a smearing of 0.2 eV, coarser grids, larger cores for a host's late metals, and plane waves that fade out around 390 eV. r²SCAN's energies are single points at those structures, on a 6×6×5 mesh (interpolated from a coarser one) with that cutoff at 450 eV and a search for lower electronic and magnetic states, and are extrapolated from a smearing of 0.1 eV to none. PBEsol, RPBE and optB86b-vdW gave single points on the coarse mesh, with spin only where r²SCAN has moments and with those structures stretched to each one's own lattice, and take r²SCAN's correction for the mesh.", "definitions": "A solution energy is that of putting one guest atom in the crystal, and is positive where that costs energy. The guest comes from face-centred cubic Au. A removed host atom goes to a reservoir at either of two limits. Each is where the host meets that pure element (hexagonal close-packed Ti; diamond-cubic Si) or, if that comes first, where the other element's vacancies cost nothing. Each method has its own limits, which are named as in r²SCAN. These are outer bounds, which ignore antisites, the host's other compounds and any that the guest would form. A relaxation volume is by how much the defect would swell the crystal at a fixed shape (which the bulk modulus also assumes), from the cell's pressure. The strain energy is roughly what that swelling would take off the solution energy, and hasn't been taken off. A route's highest saddle includes the making of any vacancy, and so is its activation energy in equilibrium, along its easiest direction. Routes and sites that aren't listed aren't compared, and may be lower.", "known_errors": "These solution energies haven't been checked against measurements. Interstitials' barriers in compounds haven't been checked against measurements. In compounds, activation energies were on average 51% off the measured ones, and 9 of 10 were too high. That misses our mark for the values. In tests, a final mesh 1.6 times as dense moved 9 solution energies by 0.03 eV on average (0.9% of their size, and 0.06 eV at most). Cells of twice the size moved 15 solution energies by 0.05 eV on average (1.4% of their size, and 0.19 eV at most). VASP in our DFT code's place moved 9 solution energies by 0.01 eV on average (0.3% of their size, and 0.03 eV at most).", "host": {"name": "TiSi₂", "structure": "the C54 phase", "space_group": "Fddd (70)", "r²SCAN lattice constants, Å": [4.779, 8.227, 8.523], "r²SCAN bulk modulus, GPa": 151, "supercell": "96 sites, at least 11.85 Å from their images", "formation energy, eV per atom": {"r²SCAN": -0.53, "PBEsol": -0.67, "RPBE": -0.52, "optB86b-vdW": -0.55}, "r²SCAN mean Bader charges, e": {"Ti": 1.25, "Si": -0.62}, "r²SCAN chemical potentials, in eV from the pure elements'": {"Ti-rich": {"Ti": 0.0, "Si": -0.79}, "Si-rich": {"Ti": -1.59, "Si": 0.0}}}, "sites": {"on the Ti site": {"solution energy, eV": {"against pure Ti": {"r²SCAN": 3.23, "PBEsol": 2.94, "RPBE": 2.94, "optB86b-vdW": 2.96}, "Ti-rich": {"r²SCAN": 3.23, "PBEsol": 2.94, "RPBE": 2.94, "optB86b-vdW": 2.96}, "Si-rich": {"r²SCAN": 1.64, "PBEsol": 0.93, "RPBE": 1.39, "optB86b-vdW": 1.3}}, "agreement": "r²SCAN, PBEsol, RPBE and optB86b-vdW put its value against pure Ti from 2.94 to 3.23 eV, a spread of 9% of r²SCAN's value.", "in r²SCAN": {"guest's nearest atoms' distances, Å": {"Si": [2.63, 2.63, 2.63, 2.63, 2.91, 2.91, 2.91, 2.91, 2.98, 2.98], "Ti": [3.2, 3.2, 3.2, 3.2]}, "guest's Bader charge, e": -0.9, "guest's Bader volume, Å³": 20.6, "guest's moment, μB": 0.0, "relaxation volume, Å³": 3.6, "those distances in the perfect crystal, Å": {"Si": [2.55, 2.55, 2.55, 2.55, 2.74, 2.74, 2.74, 2.74, 2.78, 2.78], "Ti": [3.19, 3.19, 3.19, 3.19]}, "guest's distance from the site, Å": 0.0, "largest move of a host atom, Å": 0.21, "strain energy of the fixed cell, eV": 0.0, "atoms around the guest (x y z from it, Å)": "Si -1.24 -0.83 -2.16; Si 1.24 0.83 -2.16; Si 1.24 -0.83 2.17; Si -1.24 0.83 2.17; Si 2.53 -1.45 -0.04; Si -2.53 1.45 -0.05; Si 2.53 1.45 0.05; Si -2.53 -1.45 0.05; Si 0.00 -2.98 0.00; Si 0.00 2.98 0.00; Ti -1.18 2.08 -2.13; Ti 1.18 -2.08 -2.13; Ti 1.18 2.08 2.13; Ti -1.18 -2.08 2.13"}}, "on the Si site": {"solution energy, eV": {"against pure Si": {"r²SCAN": 1.75, "PBEsol": 1.83, "RPBE": 1.62, "optB86b-vdW": 1.63}, "Ti-rich": {"r²SCAN": 0.96, "PBEsol": 0.83, "RPBE": 0.84, "optB86b-vdW": 0.81}, "Si-rich": {"r²SCAN": 1.75, "PBEsol": 1.83, "RPBE": 1.62, "optB86b-vdW": 1.63}}, "agreement": "r²SCAN, PBEsol, RPBE and optB86b-vdW put its value against pure Si from 1.62 to 1.83 eV, a spread of 12% of r²SCAN's value.", "in r²SCAN": {"guest's nearest atoms' distances, Å": {"Si": [2.58, 2.58, 2.66, 2.78, 2.78, 3.15, 3.15, 3.23, 3.23], "Ti": [2.66, 2.66, 2.76, 2.76, 2.85]}, "guest's Bader charge, e": -1.14, "guest's Bader volume, Å³": 19.6, "guest's moment, μB": 0.0, "relaxation volume, Å³": 8.6, "those distances in the perfect crystal, Å": {"Si": [2.52, 2.52, 2.67, 2.79, 2.79, 3.19, 3.19, 3.19, 3.19], "Ti": [2.55, 2.55, 2.74, 2.74, 2.78]}, "guest's distance from the site, Å": 0.04, "largest move of a host atom, Å": 0.1, "strain energy of the fixed cell, eV": 0.03, "atoms around the guest (x y z from it, Å)": "Si 1.22 0.59 -2.19; Si -1.22 0.58 2.19; Si 0.00 2.66 0.00; Ti -1.23 -0.79 -2.22; Ti 1.23 -0.79 2.22; Ti 2.42 1.32 0.00; Ti -2.42 1.32 0.00; Si 2.36 -1.47 0.00; Si -2.36 -1.47 0.00; Ti 0.00 -2.85 0.00; Si -1.18 1.99 -2.13; Si 1.18 1.99 2.14; Si 1.19 -2.11 -2.13; Si -1.19 -2.11 2.14"}}, "added, as an interstitial": {"solution energy, eV": {"r²SCAN": 3.21, "PBEsol": 3.41, "RPBE": 3.23, "optB86b-vdW": 3.22}, "agreement": "r²SCAN, PBEsol, RPBE and optB86b-vdW put it from 3.21 to 3.41 eV, a spread of 6% of r²SCAN's value.", "in r²SCAN": {"form": "The guest lies off the sites, 1.56 Å from the nearest. Empty or shared sites: Si (1.6 Å from the guest), Si (1.6 Å from the guest). An atom of Si (2.3 Å from the guest) lies off the sites, 2.26 Å from an atom of Si. An atom of Si (2.3 Å from the guest) lies off the sites, 2.26 Å from an atom of Si.", "guest's nearest atoms' distances, Å": {"Si": [2.28, 2.28, 2.33, 2.33], "Ti": [2.66, 2.66, 2.83, 2.83, 2.89]}, "guest's Bader charge, e": -2.37, "guest's Bader volume, Å³": 22.8, "guest's moment, μB": 0.0, "relaxation volume, Å³": 29.4, "atoms around the guest (x y z from it, Å)": "Si -1.92 -0.37 1.18; Si 1.92 0.38 1.18; Si 0.18 -1.65 -1.64; Si -0.18 1.65 -1.64; Ti -1.29 2.22 0.71; Ti 1.29 -2.22 0.71; Ti -2.43 0.02 -1.44; Ti 2.43 -0.02 -1.44; Ti 0.00 0.00 2.89", "strain energy of the fixed cell, eV": 0.3}}}, "compared": {"Ti-rich": {"lowest of these sites": {"r²SCAN": "Si site", "PBEsol": "Si site", "RPBE": "Si site", "optB86b-vdW": "Si site"}, "each route's highest saddle over the guest on its lowest site, eV": {"as an interstitial": {"r²SCAN": 3.24, "PBEsol": 3.46, "RPBE": 3.22, "optB86b-vdW": 3.28}, "by Si vacancies": {"r²SCAN": 2.04, "PBEsol": 2.36, "RPBE": 1.97, "optB86b-vdW": 2.06}}, "lowest of these routes": {"r²SCAN": "by Si vacancies", "PBEsol": "by Si vacancies", "RPBE": "by Si vacancies", "optB86b-vdW": "by Si vacancies"}}, "Si-rich": {"lowest of these sites": {"r²SCAN": "Ti site", "PBEsol": "Ti site", "RPBE": "Ti site", "optB86b-vdW": "Ti site"}, "each route's highest saddle over the guest on its lowest site, eV": {"as an interstitial": {"r²SCAN": 2.56, "PBEsol": 3.35, "RPBE": 2.67, "optB86b-vdW": 2.78}, "by Si vacancies": {"r²SCAN": 2.95, "PBEsol": 4.26, "RPBE": 2.97, "optB86b-vdW": 3.22}}, "lowest of these routes": {"r²SCAN": "as an interstitial", "PBEsol": "as an interstitial", "RPBE": "as an interstitial", "optB86b-vdW": "as an interstitial"}}}, "run_times": ["r²SCAN relaxation of the perfect supercell, in our DFT code (96 atoms): 31 s on 16 vCPUs (AMD EPYC).", "r²SCAN single points at the full cutoff, on the fine mesh with a search for lower electronic states, and on the coarse mesh, in our DFT code, 6 runs (96 to 97 atoms): 315 to 1,167 s each on 16 vCPUs (AMD EPYC, Intel Xeon).", "single points in PBEsol, RPBE, optB86b-vdW, in our DFT code, 4 runs (96 to 97 atoms): 58 to 313 s each on 8 vCPUs (AMD EPYC, Intel Xeon).", "relaxations of a reference crystal or molecule in each functional, in our DFT code, 8 runs (1 to 8 atoms): 6 to 98 s each on 8 vCPUs (AMD EPYC, Intel Xeon).", "a search for single sites' forms with the learned potential PET-OMat-S 1.0, which only proposes structures, 2 runs (96 atoms): 49 to 57 s each on 4 vCPUs (AMD EPYC).", "r²SCAN relaxations of one site, in our DFT code, 2 runs (96 atoms): 58 to 69 s each on 8 vCPUs (AMD EPYC, Intel Xeon).", "a search for forms and paths with the learned potential PET-OMat-S 1.0, which only proposes structures, 2 runs (97 atoms): 920 to 1,856 s each on 8 vCPUs (AMD EPYC).", "a stretch of the search for the lowest path, which is many r²SCAN relaxations and elastic bands, in our DFT code, 6 runs (97 atoms): 2,189 to 2,983 s each on 16 vCPUs (Intel Xeon)."]}